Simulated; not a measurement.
{"formula": "C12H19N3O3", "space_group": "P2_1", "property": "refractive index and optical absorption", "method": {"name": "r²SCAN+rVV10 by independent particles, moved to HSE06's gap, without excitons, local fields, phonons or spin–orbit coupling", "program": "dft", "known_error": "In our tests on three crystals of molecules or rare-gas atoms the refractive index was 6 to 9% too high, partly because their relaxed cells are denser than the measured ones."}, "notes": ["Local fields, which are strong in a molecule or a molecular ion, would lower the index most along its bonds, and can halve the birefringence, though they hardly changed a carbonate's.", "The onsets rest on HSE06's gap, which is too narrow in such crystals, and leave out excitons, which lower a real edge and so take back much of that error, or reverse it. In our two tests, that gap lay 0.3 and 0.4 eV above the measured edge of absorption.", "Coordinates of k are in the reciprocal axes of the conventional cell.", "The remaining notes are on the crystal's structure and ground state.", "In a crystal of molecules, the gap in r²SCAN+rVV10 was typically 35 to 45% narrower than by G₀W₀ in our tests."], "structure": {"cell": {"a": 7.967, "b": 6.325, "c": 12.691, "beta": 92.02}, "sites": [["C", "2a", 0.013, 0, 0.3544], ["C", "2a", 0.1208, 0.8053, 0.3749], ["C", "2a", 0.1393, 0.4712, 0.0834], ["C", "2a", 0.1857, 0.2632, 0.1057], ["C", "2a", 0.1931, 0.5681, 0.9924], ["C", "2a", 0.2229, 0.6509, 0.7486], ["C", "2a", 0.2837, 0.8299, 0.3162], ["C", "2a", 0.2826, 0.1523, 0.0355], ["C", "2a", 0.2932, 0.4595, 0.9223], ["C", "2a", 0.3154, 0.7693, 0.6621], ["C", "2a", 0.3357, 0.2494, 0.944], ["C", "2a", 0.3584, 0.5692, 0.827], ["H", "2a", 0.0479, 0.063, 0.6085], ["H", "2a", 0.0616, 0.5573, 0.1373], ["H", "2a", 0.1159, 0.4947, 0.3297], ["H", "2a", 0.1512, 0.8036, 0.4599], ["H", "2a", 0.1382, 0.3267, 0.7397], ["H", "2a", 0.143, 0.767, 0.7866], ["H", "2a", 0.1452, 0.1877, 0.1772], ["H", "2a", 0.1566, 0.7301, 0.9756], ["H", "2a", 0.2427, 0.2182, 0.4713], ["H", "2a", 0.2573, 0.8331, 0.2311], ["H", "2a", 0.3191, -0.0098, 0.0521], ["H", "2a", 0.3497, 0.9746, 0.3392], ["H", "2a", 0.3388, 0.4011, 0.551], ["H", "2a", 0.3665, 0.6955, 0.3334], ["H", "2a", 0.3536, 0.1369, 0.5804], ["H", "2a", 0.4115, 0.162, 0.8894], ["H", "2a", 0.4347, 0.7054, 0.8515], ["H", "2a", 0.4402, 0.4613, 0.7851], ["H", "2a", 0.4567, 0.2368, 0.4776], ["O", "2a", 0.0525, 0.1737, 0.3939], ["O", "2a", 0.35, 0.9587, 0.6805], ["O", "2a", 0.3587, 0.6655, 0.5822], ["N", "2a", 0.0341, 0.6155, 0.3381], ["N", "2a", 0.1213, 0.4751, 0.7102], ["N", "2a", 0.3472, 0.2492, 0.5198]], "relaxed_in": "r²SCAN+rVV10", "starting_structure": "a measured one from the Crystallography Open Database"}, "values": {"refractive_index_at_long_wavelengths": 1.65, "electronic_permittivity": 2.71, "refractive_index_at_589_nm": 1.67, "refractive_index_at_589_nm_by_polarisation": {"at 25° from a": 1.59, "at 23° from c": 1.71, "along b": 1.72}, "birefringence_at_long_wavelengths": 0.127, "birefringence_at_589_nm": 0.138, "abbe_number": 36, "onset_of_direct_absorption_at_1_per_μm_eV": 5.44, "onset_above_band_gap_eV": 0.11, "onset_of_direct_absorption_at_10_per_μm_eV": 5.6, "direct_absorption_at_589_nm_per_μm": 0, "efficiency_of_an_ideal_solar_cell_0.5_μm_thick_by_direct_absorption_percent": 0.0}, "ground_state": {"method": "r²SCAN+rVV10", "program": "dft", "energy_above_hull_meV_per_atom": 110, "magnetic_order": "none"}, "notes_on_the_results": {"notes": ["Every transition is moved up by 0.96 eV, which makes the least direct gap 5.43 eV, as in HSE06. The band gap in HSE06 is 5.34 eV, and without phonons nothing is absorbed between the two.", "The transition across r²SCAN+rVV10's least direct gap, at a point near k = (0, 0.3, 0.5), is forbidden or nearly so: its Kane energy 2|p|²/m is under 0.01 eV. The first transition at that point whose mean Kane energy is 1 eV or more lies 0.53 eV higher.", "Some polarisation reaches 1 per μm at 5.43 eV, and at 5.63 eV all of them do, a spread of 0.20 eV. The first polarisation lies at 27° from c and the last at 45° from a, 74° apart.", "Up to 12 eV, the mean ε₂, smoothed by 0.1 eV, has peaks of 4.2 at 6.2 eV, 1.6 at 7.9 eV and 1.3 at 9.2 eV."]}, "run_times": {"this_property": ["HSE06 single point with band energies (74 atoms, 12 k-points, bands at 10 k-points): 2.4 min on 16 vCPUs (Intel Xeon).", "r²SCAN+rVV10 single point with independent-particle optics (74 atoms, 32 k-points, 16-point k-mesh for the optics, 265 bands, k·p interpolation between the k-points): 33 s on 16 vCPUs (AMD EPYC).", "r²SCAN+rVV10 single point with independent-particle optics (74 atoms, 32 k-points, 1 k-point for the optics, 107 empty bands): 22 s on 16 vCPUs (AMD EPYC).", "Together these used 53 vCPU-minutes."]}}